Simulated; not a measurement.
{"formula": "TlNbOI4", "space_group": "C2", "property": "refractive index and optical absorption", "method": {"name": "r²SCAN+rVV10 by independent particles, moved to HSE06's gap, without excitons, local fields, phonons or spin–orbit coupling", "program": "dft", "known_error": "In our tests on 54 crystals with direct gaps over 1.2 eV, it missed the refractive index measured below the gap by 3% on average, while Abbe numbers were about a quarter too high, and absorption near the edge was often only half the measured."}, "notes": ["Local fields would lower the index and the absorption most for light polarised perpendicular to its layers. In our tests on four layered semiconductors, that index less the one within the layers was 0.2 to 0.6 too high, so a large birefringence may be half the real one, and a small one many times too small or of the wrong sign. If p, d or f levels of Tl and I form a band edge, spin–orbit coupling mixes them, which can brighten a weak or forbidden transition, though not one that parity forbids, and can shrink the spread between polarisations.", "The onsets share the error of HSE06's gap. We have no test on such crystals, and in our tests on other compounds of early transition metals HSE06 was usually wider than the measured gap, mostly an edge of absorption, by 0.4 to 1.0 eV.", "In our tests on five halides of Tl or Pb, HSE06's gap with the coupling was 0.4 to 1.0 eV narrower than the measured one.", "Coordinates of k are in the reciprocal axes of the conventional cell.", "The remaining notes are on the crystal's structure and ground state.", "With spin–orbit coupling a gap in r²SCAN+rVV10 is usually too narrow, so it needn't be nearer the real one than the gap without."], "caution": "Some of these results are doubtful; see the notes after them.", "structure": {"cell": {"a": 14.389, "b": 4.022, "c": 8.156, "beta": 106.8}, "sites": [["Tl", "2a", 0, 0, 0], ["Nb", "2b", 0, 0.561, 0.5], ["O", "2b", 0, 0.0017, 0.5], ["I", "4c", 0.1414, 0.4936, 0.3314], ["I", "4c", 0.1445, 0.4945, 0.8114]], "relaxed_in": "r²SCAN+rVV10", "starting_structure": "a calculated one, made by putting other elements into a structure from the Materials Project or the Crystallography Open Database and relaxing it with the learned potential PET-OMat"}, "values": {"refractive_index_at_long_wavelengths": 2.79, "electronic_permittivity": 7.81, "refractive_index_at_589_nm": 2.64, "refractive_index_at_589_nm_by_polarisation": {"at 25° from c": 2.48, "at 41° from a": 2.9, "along b": 2.79}, "birefringence_at_long_wavelengths": 0.578, "birefringence_at_589_nm": 0.414, "abbe_number": null, "onset_of_direct_absorption_at_1_per_μm_eV": 1.28, "onset_above_band_gap_eV": 0.29, "onset_of_direct_absorption_at_10_per_μm_eV": 1.76, "direct_absorption_at_589_nm_per_μm": 31, "efficiency_of_an_ideal_solar_cell_0.5_μm_thick_by_direct_absorption_percent": 23.0}, "ground_state": {"method": "r²SCAN+rVV10", "program": "dft", "energy_above_hull_meV_per_atom": 0, "magnetic_order": "none"}, "notes_on_the_results": {"notes": ["Every transition is moved up by 0.38 eV, which makes the least direct gap 1.26 eV, as in HSE06. The band gap in HSE06 is 0.99 eV, and without phonons nothing is absorbed between the two.", "The transition across r²SCAN+rVV10's least direct gap, at the zone-boundary point k = (0, 0, 0.5), is weak: its Kane energy 2|p|²/m is 0.60 eV, as a mean over polarisations. The first transition at that point whose mean Kane energy is 1 eV or more lies 2.81 eV higher.", "Some polarisation reaches 1 per μm at 1.26 eV, and at 1.65 eV all of them do, a spread of 0.39 eV. The first polarisation lies at 8° from c and the last along b, 90° apart.", "Up to 8 eV, the mean ε₂, smoothed by 0.1 eV, has peaks of 8.8 at 2.0 eV and 10 at 5.5 eV.", "Light of 589 nm lies above the direct gap, so the index there is the real part of a complex one, which we haven't tested and which can change fast with the wavelength. The mean index doesn't rise from 656 nm to 486, where it is 3.62 and 2.34, so it has no Abbe number.", "Sunlight (AM1.5G) offers 48.8 mA/cm² above the band gap of 0.99 eV, of which a film 500 nm thick on a mirror, with no reflection at its front, absorbs 36.1 by direct transitions. With only the radiative loss of a perfect absorber with that gap, a film's efficiency would be 23.0%.", "Spin–orbit coupling, which is left out, narrows the least direct gap by 0.18 eV, and may move the onsets by as much.", "The remaining notes are on the crystal's structure and ground state.", "At its size, the gap in r²SCAN+rVV10 is typically 20 to 40% too narrow, by our tests, and can be under half the real one."]}, "run_times": {"this_property": ["HSE06 single point with band energies (7 atoms, 80 k-points, bands at 5 k-points): 28 s on 16 vCPUs (AMD EPYC).", "HSE06 single point (7 atoms, 80 k-points): 21 s on 16 vCPUs (Intel Xeon).", "r²SCAN+rVV10 single point with independent-particle optics (7 atoms, 144 k-points, 72-point k-mesh for the optics, 95 bands, k·p interpolation between the k-points): 1.9 min on 4 vCPUs (Intel Xeon).", "r²SCAN+rVV10 single point with independent-particle optics (7 atoms, 144 k-points, 1 k-point for the optics, 17 empty bands): 63 s on 4 vCPUs (Intel Xeon).", "Together these used 25 vCPU-minutes."]}}